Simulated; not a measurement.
{"formula": "Ta4FeCu", "space_group": "P4/mcc", "property": "orbital make-up of the electronic states", "method": {"name": "r²SCAN, with Löwdin's projections of the states", "program": "our DFT code", "known_error": "In our tests on 61 crystals, our DFT code and VASP agreed within 0.05 eV on a centre and 1 point on a share nine times in ten, but another choice of orbitals often changes a share by 10 to 60% of itself, and typically moves a centre by 0.1 eV, or by 0.3 for an early metal's d and 0.7 for a metal's p."}, "notes": ["Our DFT code projects the states on free atoms' orbitals, made orthogonal by Löwdin's method, and our own script averages over energy, so counts and shares are approximate.", "A shell's centre is the mean energy of the middle 80% of its filled states, over all its element's atoms, and its marks are the means around their 10% and 90% points. Its count includes its share of the bonds, so a formally empty shell has one too.", "Energies are from the Fermi level, and states are counted down to −12 eV, or −17 for Ta 5d. A shell may have gaps between its marks, so its centre is a mean and needn't be a level. Weight in a distant band can pull a mark far out, and the centre too.", "Densities of states are of both spins, and are converged to about 5%, except beside narrow peaks and in dips. Those at the Fermi level are averaged over about 0.1 eV, so beside a steep edge they take in its tail.", "The rest of the states lies in shells that aren't named, such as most elements' outer s, or in no orbital, as between the atoms. Most metals' empty p shells aren't projected on, so their neighbours' counts and shares take in part of that weight.", "These states are calculated without spin–orbit coupling, which would split Ta 5d.", "The remaining notes are on the crystal's structure and ground state.", "r²SCAN puts the magnetic metals Cr, Fe and Co too low in energy beside many of their compounds, so one that has been made can seem unstable, most of all where that element is among its competing phases.", "r²SCAN can give a metal moments that are too large, or that the real one lacks, and can choose the wrong order."], "values": {"filled_shells": {"Ta 5d": {"electrons_per_atom": 4.1, "centre_eV": -2.08, "lower_mark_eV": -4.6, "upper_mark_eV": -0.4}, "Fe 3d": {"electrons_per_atom": 6.8, "centre_eV": -2.45, "lower_mark_eV": -4.0, "upper_mark_eV": -0.8}, "Cu 3d": {"electrons_per_atom": 9.6, "centre_eV": -3.99, "lower_mark_eV": -4.9, "upper_mark_eV": -2.7}}, "states_at_the_fermi_level_per_eV_per_atom": 0.79, "mean_states_per_eV_per_atom_in_ranges_from_the_fermi_level": {"−1.5 to 0 eV": 1.09, "−0.3 to 0 eV": 0.91, "0 to 0.3 eV": 0.78, "0 to 1.5 eV": 0.79}, "shares_at_the_fermi_level_percent": {"Ta 5d": 66, "Fe 3d": 11, "Cu 3d": 3, "the rest": 19}, "states_at_the_fermi_level_per_eV_per_atom_of_its_element": {"Ta 5d": 0.79, "Fe 3d": 0.53, "Cu 3d": 0.16}}, "structure": {"cell": {"a": 6.246, "c": 4.869}, "sites": [["Ta", "8m", 0.1534, 0.3362, 0], ["Fe", "2a", 0, 0, 0.25], ["Cu", "2c", 0.5, 0.5, 0.25]], "relaxed_in": "r²SCAN", "starting_structure": "a calculated one from the Alexandria database"}, "ground_state": {"method": "r²SCAN", "program": "our DFT code", "energy_above_hull_meV_per_atom": 39, "magnetic_order": "antiferromagnetic"}, "notes_on_the_results": {"notes": ["Within 1.5 eV of the Fermi level the density of states, per eV and atom and averaged over about 0.1 eV, is highest (1.36) at −0.90 eV. It stays above half of that from −2.53 to +0.33 eV, which reaches beyond those 1.5 eV. Within 1.5 eV of the Fermi level it is lowest (0.62) at +1.30 eV."]}, "run_times": {"this_property": ["Our DFT code, r²SCAN single point with density of states (24 atoms, 112 k-points, 896-point k-mesh for the density of states, spin-polarised): 92 s on 16 vCPUs (AMD EPYC)."]}}